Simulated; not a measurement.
{"formula": "Ag(OH)F", "space_group": "P2_12_12_1", "property": "refractive index and optical absorption", "method": {"name": "r²SCAN by independent particles, moved to HSE06's gap, without excitons, local fields, phonons or spin–orbit coupling", "program": "dft", "known_error": "We have no test on magnets, and in our tests on 54 other crystals with direct gaps over 1.2 eV, it missed the refractive index measured below the gap by 3% on average."}, "notes": ["The onsets share the error of HSE06's gap. We have no test on such magnets, and in our tests on 44 magnetic insulators of 3d metals HSE06 missed the measured gap by 0.7 eV on average.", "Coordinates of k are in the reciprocal axes of the conventional cell.", "The remaining notes are on the crystal's structure and ground state.", "r²SCAN can choose the wrong magnetic order, or give one to a crystal that really has none."], "caution": "Some of these results are doubtful; see the notes after them.", "values": {"refractive_index_at_long_wavelengths": 2.72, "electronic_permittivity": 7.4, "refractive_index_at_589_nm": 3.54, "refractive_index_at_589_nm_by_polarisation": {"along a": 3.3, "along b": 3.74, "along c": 3.65}, "birefringence_at_long_wavelengths": 0.529, "birefringence_at_589_nm": 0.435, "abbe_number": null, "onset_of_direct_absorption_at_1_per_μm_eV": 1.8, "onset_above_band_gap_eV": 0.08, "onset_of_direct_absorption_at_10_per_μm_eV": 1.81, "direct_absorption_at_589_nm_per_μm": 20, "efficiency_of_an_ideal_solar_cell_0.5_μm_thick_by_direct_absorption_percent": 25.7}, "structure": {"cell": {"a": 4.866, "b": 5.37, "c": 6.668}, "sites": [["Ag", "4a", 0.232, 0.0257, 0.1277], ["O", "4a", 0.0028, 0.3709, 0.1217], ["H", "4a", 0.1576, 0.4926, 0.1107], ["F", "4a", 0.0844, 0.3326, 0.6214]], "relaxed_in": "r²SCAN", "starting_structure": "a guess, made by putting other elements into another crystal's structure, and relaxing or resizing it with learned potentials"}, "ground_state": {"method": "r²SCAN", "program": "dft", "energy_above_hull_meV_per_atom": 6, "magnetic_order": "antiferromagnetic"}, "notes_on_the_results": {"notes": ["Every transition is moved up by 1.64 eV, which makes the least direct gap 1.80 eV, as in HSE06. The band gap in HSE06 is 1.72 eV, and without phonons nothing is absorbed between the two.", "The transition across r²SCAN's least direct gap, at the zone-boundary point k = (0.5, 0.5, 0), is weak: its Kane energy 2|p|²/m is 0.25 eV, as a mean over polarisations (0.23 along a, 0.52 along b and 0.00 along c). No transition at that point up to 3.0 eV higher has a mean Kane energy of 1 eV. But absorption is strong just above that gap, so the transition across the least direct gap doesn't describe the edge.", "The polarisations' onsets lie close together: their spread, from where one reaches 1 per μm to where all do, is 0.07 eV.", "Up to 9 eV, the mean ε₂, smoothed by 0.1 eV, has peaks of 17 at 2.5 eV, 3.7 at 4.4 eV and 1.9 at 6.1 eV.", "Light of 589 nm lies above the direct gap, so the index there is the real part of a complex one, which we haven't tested and which can change fast with the wavelength. The mean index doesn't rise from 656 nm to 486, where it is 3.77 and 3.04, so it has no Abbe number.", "Sunlight (AM1.5G) offers 22.0 mA/cm² above the band gap of 1.72 eV, of which a film 500 nm thick on a mirror, with no reflection at its front, absorbs 19.8 by direct transitions. With only the radiative loss of a perfect absorber with that gap, a film's efficiency would be 25.7%. That is as uncertain as the absorption near the edge.", "The shift exceeds the gap that it corrects, so the strength of the absorption near the edge is uncertain. Where that absorption is strong, the index is uncertain too, even at long wavelengths. In a magnet one shift for all transitions is crude, and those within an ion's own shell, which colour many such crystals, are missing.", "The remaining notes are on the crystal's structure and ground state.", "Without a U, the gap in r²SCAN of a compound with moments on an open d shell can be several times too narrow."]}, "run_times": {"this_property": ["HSE06 single point with band energies (16 atoms, 54 k-points, bands at 8 k-points, spin-polarised): 80 s on 16 vCPUs (Intel Xeon).", "r²SCAN single point with independent-particle optics (16 atoms, 480 k-points, 120-point k-mesh for the optics, 108 bands, k·p interpolation between the k-points, spin-polarised): 1.7 min on 16 vCPUs (Intel Xeon).", "r²SCAN single point with independent-particle optics (16 atoms, 480 k-points, 1 k-point for the optics, 19 empty bands, spin-polarised): 2.4 min on 16 vCPUs (Intel Xeon).", "Together these used 87 vCPU-minutes."]}}